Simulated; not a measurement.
{"formula": "Pd12Au3Zn", "space_group": "P4/mmm", "property": "magnetic ground state among collinear orders", "method": {"name": "r²SCAN", "program": "dft", "known_error": "On metals with no moment on V to Ni or in an f shell in our tests, it told rightly whether a magnet has a net moment or is an antiferromagnet in 4 of 7, gave moments to 7 of 18 that have no magnetic order, and made weak magnets' moments several times too large. Its competing phases and elements may have used any of our builds. Put on one zero, their energies agreed within 0.13 meV per atom in nine of ten, but about one magnetic run in fifty ended in another state."}, "notes": ["The moments are spins alone, and a site's is that within a sphere whose radius is about 0.4 of its atom's shortest bond.", "A label such as Pd1 counts that element's sites, in the structure's order.", "The values with spin–orbit coupling rest on a further run, with no atom moved and the spins started along c. All the others leave it out.", "This is the lowest state found from 11 collinear starts.", "r²SCAN can give a metal moments that are too large, or that the real one lacks, and can choose the wrong order."], "caution": "Some of these results are doubtful; see the notes after them.", "values": {"magnetic_order": "ferromagnetic", "kind_of_order_is_decided_in_this_method": true, "net_moment_μB_per_formula_unit": 1.17, "magnetisation_T": 0.056, "site_moments_μB": {"Pd1": 0.17, "Pd2": 0.06, "Pd3": 0.09, "Pd4": 0.13, "Pd5": 0.07}, "spin_polarisation_at_fermi_level_percent": -16, "with_spin_orbit": {"net_spin_moment_μB_per_formula_unit": 0.0}, "without_it_on_the_same_k_points": {"net_spin_moment_μB_per_formula_unit": 0.36}}, "structure": {"cell": {"a": 3.949, "c": 15.674}, "sites": [["Pd", "1a", 0, 0, 0], ["Pd", "1b", 0, 0, 0.5], ["Pd", "2g", 0, 0, 0.2543], ["Pd", "4i", 0, 0.5, 0.1271], ["Pd", "4i", 0, 0.5, 0.3818], ["Au", "1c", 0.5, 0.5, 0], ["Au", "2h", 0.5, 0.5, 0.2544], ["Zn", "1d", 0.5, 0.5, 0.5]], "relaxed_in": "r²SCAN", "starting_structure": "a calculated one from the Alexandria database"}, "ground_state": {"method": "r²SCAN", "program": "dft", "energy_above_hull_meV_per_atom": 4}, "notes_on_the_results": {"notes": ["The polarisation is averaged over about 0.1 eV, and is negative since it favours the minority spin.", "Its states at the Fermi level have no value with spin–orbit coupling, since the ground state and the further runs with it and without it don't all have the same net moment, which may or may not be the coupling's doing.", "The moments vanish in a run with spin–orbit coupling, so the magnetic order that is given may exist only without it."]}}